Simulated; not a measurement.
{"formula": "YAl3(BO3)4", "space_group": "R32", "property": "surface energy and band edges", "of": {"face": "(1 1 -2 3)", "terminations": ["O, with 2 O at 0.15 Å beneath it as cut", "3 O, with B at 0.34 Å beneath it as cut"]}, "method": {"name": "r²SCAN on a slab, with HSE06 for the band edges that are marked so", "program": "dft", "known_error": "In our tests on ten faces, ionisation energies were on average 0.4 eV off in HSE06 and 0.8 in r²SCAN, and up to 1.1 and 1.7 too low (MgO), and seven faces' affinities 0.3 and 0.4 eV off on average, and up to 0.9 and 1.2; the surface energy is untested."}, "notes": ["The band edges are the crystal's own, and leave out the face's states in the gap, which either side may hold.", "The cut breaks 10.7 Al–O (1.86 to 1.93 Å) and 3.6 Y–O (2.32 Å) bonds per nm², for the two new faces together.", "The slab's two sides differ, so its energy and stress are their means, and any pair of numbers is in the order of the terminations.", "The slab is bare and stoichiometric. A learned potential (PET-OMat) chose its cut and starting positions, from which r²SCAN relaxed it, with its middle held. A reconstruction may have been missed.", "The remaining notes are on the crystal's structure and ground state.", "The gap in r²SCAN is typically 20 to 30% too narrow, by our tests."], "caution": "Some of these results are doubtful; see the notes after them.", "structure": {"cell": {"a": 9.286, "c": 7.225}, "sites": [["Y", "3a", 0, 0, 0], ["Al", "9d", 0.4442, 0, 0], ["B", "3b", 0, 0, 0.5], ["B", "9e", 0.557, 0, 0.5], ["O", "9e", 0.1488, 0, 0.5], ["O", "9e", 0.4087, 0, 0.5], ["O", "18f", 0.0331, 0.816, 0.1881]], "relaxed_in": "r²SCAN", "starting_structure": "a calculated one from the Materials Project", "slab": {"atoms": 160, "thickness_A": 17.1, "surface_cell": {"a": 5.88, "b": 14.39, "gamma": 84.2}}}, "values": {"mean_surface_energy_J_per_m2": 1.29, "ionisation_energy_eV": [7.61, 7.56], "electron_affinity_eV": [1.51, 1.47], "ionisation_energy_hse06_eV": [8.5, 8.44], "electron_affinity_hse06_eV": [1.13, 1.07], "filled_surface_states_above_valence_top_eV": 1.22, "empty_surface_states_below_conduction_bottom_eV": 0.76, "mean_tensile_surface_stress_averaged_over_directions_N_per_m": 1.7, "outer_atoms_move_out_from_slab_middle_A": [{"O": 0.14}, {"O": -0.07}]}, "ground_state": {"method": "r²SCAN", "program": "dft", "energy_above_hull_meV_per_atom": 0, "magnetic_order": "none"}, "notes_on_the_results": {"notes": ["The gap is wider than any in our tests, so the band edges may be off by more than in those.", "Another cut of this face gives 1.22 J/m², as the mean of its two sides."]}, "run_times": {"this_property": ["The learned potential PET-OMat, first guess at the structure, which DFT may not use (20 atoms): 11 s on 4 vCPUs (AMD EPYC).", "The learned potential PET-OMat, screening and relaxations of candidate slabs, 4 runs: from 2.3 min (at most 128 atoms, 1 face) to 12 min (at most 128 atoms, 12 faces) on 16 vCPUs (AMD EPYC), summing to 26 min.", "r²SCAN single point, 16 runs (cell with vacuum): from 12 s (40 atoms, 9 k-points) to 1.8 min (160 atoms, 8 k-points) on 16 vCPUs (AMD EPYC), summing to 12 min.", "r²SCAN single point, 3 runs (20 atoms): from 15 s (80 k-points) to 24 s (96 k-points) on 4 vCPUs (AMD EPYC), summing to 63 s.", "r²SCAN relaxation in a fixed cell, 8 runs (cell with vacuum): from 17 s (40 atoms, 9 k-points, 5 steps) to 2.3 min (160 atoms, 6 k-points, 6 steps) on 16 vCPUs (AMD EPYC), summing to 8.2 min.", "r²SCAN single point with band energies, 4 runs (cell with vacuum): from 49 s (60 atoms, 16 k-points, bands at 38 k-points) to 3.2 min (160 atoms, 8 k-points, bands at 22 k-points) on 16 vCPUs (AMD EPYC), summing to 9.8 min.", "r²SCAN single point with band energies, 2 runs (20 atoms, bands at 1 k-point): 8 s (28 k-points) and 9 s (54 k-points) on 4 vCPUs (AMD EPYC).", "HSE06 single point with band energies (20 atoms, 28 k-points, bands at 4 k-points): 20 s on 16 vCPUs (AMD EPYC).", "HSE06 single point, 4 runs (cell with vacuum): from 5.7 min (40 atoms, 9 k-points) to 21 min (80 atoms, 6 k-points) on 16 vCPUs (AMD EPYC), summing to 56 min.", "Together these used 30 vCPU-hours.", "These runs were for 4 cuts of its faces together."]}}